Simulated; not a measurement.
{"formula": "Cr2B", "space_group": "I4/mcm", "property": "dilute substitutional solute", "of": {"solute": "As"}, "method": {"name": "r²SCAN supercell, relaxed in a fixed cell and corrected for its strain", "program": "dft", "known_error": "In pure non-magnetic metals, plain r²SCAN missed 22 measured heats of solution by 0.13 eV on average and up to 0.5, 32 changes of volume by 0.6 Å³ and up to 3.8, with transition metals' the worst, and 18 bindings with a vacancy by 0.07 eV and up to 0.2, and all three heats at saturation were 0.3 to 0.7 eV too high; no compound was checked."}, "notes": ["One atom of As took the place of one of Cr or B in a supercell of 96 atoms that repeats every 10.2 Å, and the atoms were relaxed in the fixed cell. Each of two unlike sites was calculated.", "The remaining notes are on the crystal's structure and ground state.", "A real form can lie above another if it is made at high pressure or temperature. DFT can also misrank two forms, as r²SCAN puts rutile above anatase, and hcp Co above bcc.", "r²SCAN puts the magnetic metals Cr, Fe and Co too low in energy beside many of their compounds, so one that has been made can seem unstable, most of all where that element is among its competing phases."], "values": {"replaces": "Cr", "heat_of_solution_from_its_element_eV": 1.92, "chemical_potential_of_the_replaced_atom_for_that_heat_from_its_element_eV": 0.0, "heat_of_solution_at_saturation_eV": 2.73, "change_of_volume_Å3_per_solute_atom": 4.5}, "structure": {"cell": {"a": 5.108, "c": 4.245}, "sites": [["Cr", "8h", 0.166, 0.666, 0], ["B", "4a", 0, 0, 0.25]], "relaxed_in": "r²SCAN", "starting_structure": "a measured one from the Crystallography Open Database"}, "ground_state": {"method": "r²SCAN", "program": "dft", "energy_above_hull_meV_per_atom": 66, "magnetic_order": "none"}, "notes_on_the_results": {"notes": ["Its heat of solution on Cr is 1.92 eV, counted from black As (space group Cmce, not its usual form). By these energies the host lies above a mixture of other phases, and so can't grow in equilibrium. The conditions that those would set stand in for its growth, with a chemical potential, counted from the element at 0 K, of 0.00 eV for Cr. The heat would be 2.03 eV on B. At saturation the heat on Cr is 2.73 eV, with chemical potentials, counted from the elements at 0 K, of −0.81 eV for As and 0.00 eV for Cr, in equilibrium with elemental Cr and solid CrAs from the Materials Project. The higher the heat at saturation, the less dissolves. The host lies 66 meV per atom above its competing phases of other formulas, and is taken as level with them for the chemical potentials, which is a convention: setting them by the host and some of those phases could move a heat by many times that much.", "With the As on Cr, relaxing moves the nearest atoms: 4 B by 0.15 Å outwards; 3 Cr by under 0.01 Å on average. The As ends 0.09 Å off the site, and as nearest neighbours has 4 B at 2.36 Å and 11 Cr at 2.37 to 2.76 Å. By the cell's stress and the host's bulk modulus, each atom of As would swell the crystal by 4.5 Å³, or 49% of a mean atom's volume. For the fixed cell's strain, 0.01 eV has been taken off its energy there. The As itself has next to no moment. The cell has a net moment of 1.60 μB. The host's largest moments, up to 0.77 μB, are on 1 Cr at 2.4 Å and 4 Cr at 2.7 Å from the solute's site. The heat is that of this magnetic state, though a real metal may screen such moments, and the functional may overstate them.", "On B the As would change the volume by +10.1 Å³, and has 2 B at 2.25 Å and 8 Cr at 2.30 Å.", "No site between the atoms was calculated. Each cell was relaxed again after the As had been pushed 0.3 Å off its place, so that no symmetry could hold it. That gained no more than 0.02 eV. A lower form may still have been missed. Zero-point motion and the entropy of vibrations are left out.", "The remaining notes are on the crystal's structure and ground state.", "Another structure of this formula, one from the Materials Project in space group Fddd, lies 7 meV per atom below the crystal."]}, "run_times": {"this_property": ["Choice of a supercell: 2 s on 16 vCPUs (Intel Xeon).", "r²SCAN single point (6 atoms, 3,200 k-points): 24 s on 16 vCPUs (AMD EPYC).", "r²SCAN single point, 6 runs: from 22 s (6 atoms, 3,200 k-points) to 17 min (96 atoms, 200 k-points, spin-polarised) on 16 vCPUs (AMD EPYC), summing to 24 min.", "r²SCAN relaxation in a fixed cell, 7 runs (96 atoms, 16 k-points): from 32 s (4 steps) to 11 min (spin-polarised, 6 steps) on 16 vCPUs (AMD EPYC), summing to 20 min.", "Together these used 12 vCPU-hours.", "Its runs, timed or not, include those on the perfect crystal, but not any shared ones behind its elements' energies and its competing phases."]}}